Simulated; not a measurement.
{"material": "F-43m BN(110) on Fm-3m NiSi₂(110)", "what": "A dielectric film's permittivity, and the inverse capacitance of its ideal interface, calculated in r²SCAN+rVV10", "check_against_measurements": "The interface capacitance from this method failed its check against measurements, so it is only an ideal, abrupt interface's and shouldn't be taken for a real device's. On six measured capacitors it did worse than guessing, being about 60 m²/F too low for two of amorphous Al₂O₃, for which sapphire stood in, and from 7 too low to 9 too high for the others. The permittivities were far better than guessing, but also missed the bars that were set beforehand: the static one through a few crystals with soft modes, and the electronic one narrowly.", "cell": {"method": "Both lattices are from r²SCAN+rVV10 in VASP, and the electrode is strained to fit the film. This is the pair's smallest fit, whose faces needn't be those that would grow. The learned potential PET-MAD, with D3's dispersion, relaxed 32 placings and chose the endings and how the two lie. r²SCAN+rVV10 in our DFT code then relaxed the stack to 0.01 eV/Å, within any symmetry that it nearly had, and with the electrode's last 3 Å held where that potential left it. The DFT runs have no spin. It wasn't searched for unstable modes, and nothing tests whether the two would react.", "film": {"bulk_lattice_lengths_A": [3.611, 3.611, 3.611], "atoms": 68, "thickness_between_outer_atoms_A": 20.5, "plane_at_the_interface_before_relaxing": "2 B and 2 N"}, "electrode": {"bulk_lattice_lengths_A": [5.375, 5.375, 5.375], "atoms": 15, "thickness_between_outer_atoms_A": 8.2, "plane_at_the_interface_before_relaxing": "1 Ni and 2 Si", "strain_in_the_plane": "−5.0% and −5.0%"}, "shortest_distance_across": "1.92 Å, from the electrode's Si to the film's N"}, "definitions": "The permittivity is along the film's normal. For a film of thickness t, 1/C per area is t/(ε ε₀) plus this one interface's inverse capacitance, and a capacitor's other interface adds its own. t counts from where the film would begin if all its atoms had the density of its middle, and each Å by which that plane is moved into the film adds 11.29/ε m²/F. A negative value only means that the film acts thinner than t. The added oxide thickness is the same quantity in Å of SiO₂. The electrode's imperfect screening is included. A small part of that, the Fermi level's rise within its bands, was worked out from its levels outside the program. Here t counts from 1.12 Å above the electrode's highest atom. Our DFT code's own output counts t from the input's dielectric_boundary, midway between the two sides, and lacks that small part, so it prints another value.", "with_relaxed_ions": {"method": "r²SCAN+rVV10, on 7×5 k-points with 0.15 eV of Gaussian smearing. A charged sheet over the film draws in 3×10¹² holes per cm², and the values come from a straight line through the potential's change in the film. The ions relax in its field, at 0 K, with the film free along its normal and in shear but clamped in its plane. Constant forces cancel those that the first relaxation left. Electrons were tried first, with frozen ions, and gave no value.", "program": "Our DFT code (PAW, 500 eV)", "known_error": "The permittivity was a median of 4% from measurements at room temperature, on 39 crystals, but four of the five measured above 30 came out 18 to 110% too high. The inverse capacitance failed its check, and in trials on about 40 stacks a thicker film, a tighter relaxation or an electrode's finer k-mesh moved it by up to 0.8 m²/F, but for one that then fell into another structure.", "errors_from_the_lines_bend_and_any_leak_alone": {"permittivity": 0.02, "inverse_capacitance_m2_per_F": 0.06}, "static_permittivity": 7.13, "inverse_interface_capacitance_m2_per_F": -4.3, "added_oxide_thickness_A": -1.5}, "with_frozen_ions": {"method": "r²SCAN+rVV10, on 7×5 k-points with 0.15 eV of Gaussian smearing. A charged sheet over the film draws in 3×10¹² holes per cm², and the values come from a straight line through the potential's change in the film. The ions are frozen. Electrons were tried first, with frozen ions, and gave no value.", "program": "Our DFT code (PAW, 500 eV)", "known_error": "The permittivity was 5% too high on average, against 36 measured crystals. This inverse capacitance wasn't compared with measurements. A k-mesh twice as fine moved it by up to 0.3 m²/F on ten electrodes. VASP repeated it within 0.5 on five of the six stacks that had a value in both codes.", "errors_from_the_lines_bend_and_any_leak_alone": {"permittivity": 0.02, "inverse_capacitance_m2_per_F": 0.1}, "electronic_permittivity": 4.47, "inverse_interface_capacitance_m2_per_F": -1.5, "added_oxide_thickness_A": -0.5}, "bulk_crystal": {"method": "The dielectric response of the film's bulk crystal in r²SCAN+rVV10, along the film's normal, at 0 K and in a fixed cell", "program": "our DFT code", "known_error": "Against measurements, the electronic value was 5% too high on average (41 crystals). The static one was a median of 5% off (43), but up to 60% too high where a mode is soft, and over three times too high in rutile.", "pressure_at_this_lattice_GPa": -1.2, "static_permittivity": 6.94, "electronic_permittivity": 4.47}, "structure": {"about": "As relaxed above. The first 68 atoms are the film's.", "cell_in_the_plane_A": [[0.0, 3.611], [-5.106, 0.0]], "symbols": "B N B N B N B N B N B N B N B N B N B N B N B N B N B N B N B N B N B N B N B N B N B N B N B N B N B N B N B N B N B N B N B N B N B N Ni Si Si Ni Si Si Ni Si Si Ni Si Si Ni Si Si", "positions_A": "-2.55 3.23 36.12; -1.28 2.56 36.34; -1.28 1.59 35.12; -2.55 0.72 35.09; -2.55 3.40 33.77; -1.28 2.50 33.78; -1.28 1.61 32.51; -2.55 0.70 32.51; -2.55 3.41 31.23; -1.28 2.51 31.23; -1.28 1.61 29.96; -2.55 0.70 29.96; -2.55 3.41 28.69; -1.28 2.51 28.69; -1.28 1.61 27.41; -2.55 0.70 27.41; -2.55 -0.20 26.14; -1.28 2.51 26.14; -1.28 1.61 24.86; -2.55 0.70 24.86; -2.55 3.41 23.59; -1.28 2.51 23.59; -1.28 1.61 22.31; -2.55 0.70 22.31; -2.55 -0.20 21.04; -1.28 2.51 21.04; -1.27 1.61 19.76; -2.55 0.70 19.76; -2.55 3.40 18.51; -1.27 2.51 18.49; -1.27 1.60 17.20; -2.55 0.71 17.21; -2.55 3.31 16.11; -1.30 2.53 15.97; 0.00 3.23 36.12; -3.83 2.56 36.34; -3.83 1.59 35.12; 0.00 0.72 35.09; -5.11 3.40 33.77; -3.83 2.50 33.78; -3.83 1.61 32.51; -5.11 0.70 32.51; 0.00 3.41 31.23; -3.83 2.51 31.23; -3.83 1.61 29.96; -5.11 0.70 29.96; -5.11 3.41 28.69; -3.83 2.51 28.69; -3.83 1.61 27.41; 0.00 0.70 27.41; -5.11 -0.20 26.14; -3.83 2.51 26.14; -3.83 1.61 24.86; -5.11 0.70 24.86; 0.00 3.41 23.58; -3.83 2.51 23.59; -3.83 1.61 22.31; -5.11 0.70 22.31; -5.11 -0.20 21.03; -3.83 2.51 21.04; -3.83 1.61 19.76; 0.00 0.70 19.75; -5.11 -0.20 18.47; -3.83 2.51 18.49; -3.84 1.60 17.20; -5.11 0.71 17.17; -5.11 3.38 15.88; -3.81 2.53 15.97; -5.11 0.35 6.12; -3.73 2.16 6.00; -1.37 2.16 6.00; -2.55 2.15 8.12; -1.24 0.35 7.99; -3.87 0.35 7.99; -5.11 0.35 9.94; -3.79 2.15 10.05; -1.32 2.15 10.05; -2.55 2.13 12.00; -1.22 0.31 11.94; -3.88 0.31 11.94; -5.11 0.11 13.82; -3.77 1.84 14.18; -1.33 1.84 14.18"}, "run_times": ["structure search with the learned potential PET-MAD and D3 (83 atoms): 198 s on 16 vCPUs (AMD EPYC).", "r²SCAN+rVV10 relaxation of the stack in our DFT code (83 atoms): 184 s on 16 vCPUs (AMD EPYC).", "r²SCAN+rVV10 gating of the stack with frozen ions in our DFT code, 2 runs (83 atoms): 122 to 127 s each on 16 vCPUs (AMD EPYC).", "r²SCAN+rVV10 gating of the stack with relaxed ions in our DFT code (83 atoms): 1,067 s on 16 vCPUs (AMD EPYC).", "r²SCAN+rVV10 dielectric response of the bulk crystal in our DFT code (2 atoms): 13 s on 16 vCPUs (AMD EPYC)."]}